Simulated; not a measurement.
{"formula": "Cu2Sc2Ge4O13", "space_group": "P2_1/m", "property": "a calculation that gave no result", "of": {"calculation": "magnetocrystalline anisotropy", "settings": {"functional": "r2SCAN", "self-consistent": false}}, "method": {"name": "magnetocrystalline anisotropy, for the crystal as relaxed in r²SCAN+U (U = 3 eV on Cu)", "program": "dft"}, "notes": ["The remaining notes are on the crystal's structure and ground state.", "In our tests on ten oxides and oxychlorides of divalent Cu, the gap in r²SCAN with a U missed measured ones by 0.4 eV on average, and was from 1.0 too narrow to 0.4 too wide.", "r²SCAN+U can choose the wrong magnetic order, or give one to a crystal that really has none."], "structure": {"cell": {"a": 4.905, "b": 8.723, "c": 12.352, "beta": 95.82}, "sites": [["Cu", "4f", 0.0474, 0.0031, 0.1229], ["Sc", "4f", 0.0474, 0.5604, 0.3722], ["Ge", "2e", 0.3999, 0.25, 0.4856], ["Ge", "2e", 0.5042, 0.25, 0.7683], ["Ge", "2e", 0.6023, 0.25, 0.007], ["Ge", "2e", 0.6679, 0.25, 0.2472], ["O", "2e", 0.2085, 0.25, 0.6773], ["O", "2e", 0.357, 0.25, 0.8939], ["O", "2e", 0.437, 0.25, 0.1269], ["O", "2e", 0.4493, 0.25, 0.3473], ["O", "2e", 0.7115, 0.25, 0.5669], ["O", "4f", 0.1286, 0.585, 0.7495], ["O", "4f", 0.197, 0.5851, 0.9958], ["O", "4f", 0.2103, 0.0819, 0.4962], ["O", "4f", 0.2899, 0.5871, 0.2403]], "relaxed_in": "r²SCAN+U (U = 3 eV on Cu)", "starting_structure": "a measured one from the Crystallography Open Database"}, "ground_state": {"method": "r²SCAN+U", "program": "dft", "energy_above_hull_meV_per_atom": 8, "magnetic_order": "antiferromagnetic"}, "notes_on_the_results": {"notes": ["The anisotropy is not settled, since second variation couldn't be solved, and self-consistent runs alone aren't made for an order of so low a symmetry. The finest k-mesh has 20 points, with a smearing of 0.05 eV."]}, "run_times": {"this_calculation": ["r²SCAN single point with force-theorem magnetic anisotropy, stopped by an error (42 atoms, 20 k-points, spin-polarised): 3.0 min on 16 vCPUs (AMD EPYC).", "r²SCAN single point (42 atoms, 20 k-points, spin-polarised): 73 s on 16 vCPUs (AMD EPYC).", "pymatgen, Ewald sums of magnetic dipoles: 1 s on 4 vCPUs (Intel Xeon).", "Together these used 68 vCPU-minutes."]}}